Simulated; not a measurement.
{"formula": "SrAu4Al", "space_group": "Cmcm", "property": "electric field gradients and quadrupole couplings", "method": {"name": "r²SCAN", "program": "dft", "known_error": "These runs use's own PAW data, which differ from the ground state's."}, "notes": ["The gradients are for atoms at rest. Vzz is the tensor's principal value of largest size. A coupling is the size of eQVzz/h, for the isotope's tabulated quadrupole moment Q (Stone, IAEA, INDC(NDS)-0833, 2021). A site's number counts its element's sites in the structure's order.", "Spin–orbit coupling is left out, which can move the gradients at and beside Au. In our tests it moved some heavy elements' by next to nothing, and Bi's in Bi₂Se₃ by over half."], "caution": "Some of these results are doubtful; see the notes after them.", "values": {"sites": {"Sr": {"Vzz_1e21_V_per_m2": -2.67, "asymmetry": 0.6, "isotope": "87Sr", "quadrupole_coupling_size_MHz": 19.7, "highest_NQR_line_MHz": 3.19}, "Au1": {"Vzz_1e21_V_per_m2": 14.6, "asymmetry": 0.84, "Vzz_axis": "at 63° to its shortest bond (to Au)", "isotope": "197Au", "quadrupole_coupling_size_MHz": 194, "highest_NQR_line_MHz": 108}, "Au2": {"Vzz_1e21_V_per_m2": -6.83, "asymmetry": 0.32, "Vzz_axis": "along a", "isotope": "197Au", "quadrupole_coupling_size_MHz": 90.4, "highest_NQR_line_MHz": 45.9}, "Au3": {"Vzz_1e21_V_per_m2": -12.3, "asymmetry": 0.46, "Vzz_axis": "at 25° to its shortest bond (to Al)", "isotope": "197Au", "quadrupole_coupling_size_MHz": 162, "highest_NQR_line_MHz": 83.9}, "Al": {"Vzz_1e21_V_per_m2": 2.01, "asymmetry": 0.93, "isotope": "27Al", "quadrupole_coupling_size_MHz": 7.11, "highest_NQR_line_MHz": 1.9}}}, "structure": {"cell": {"a": 4.362, "b": 16.646, "c": 6.794}, "sites": [["Sr", "4c", 0, 0.3906, 0.25], ["Au", "4a", 0, 0, 0], ["Au", "4c", 0, 0.5774, 0.25], ["Au", "8f", 0, 0.1769, 0.0458], ["Al", "4c", 0, 0.7314, 0.25]], "relaxed_in": "r²SCAN", "starting_structure": "a calculated one from the Alexandria database"}, "ground_state": {"method": "r²SCAN", "program": "dft", "energy_above_hull_meV_per_atom": 93, "magnetic_order": "none"}, "notes_on_the_results": {"notes": ["By Löwdin's projections in the DFT code, Au1's d orbitals hold 9.74 electrons, and dxy + dx²−y² − (dxz + dyz)/2 − dz² is −0.01, with z along the axis of Vzz; Au2's d orbitals hold 9.72 electrons, and dxy + dx²−y² − (dxz + dyz)/2 − dz² is −0.03, with z along the axis of Vzz; Au3's d orbitals hold 9.66 electrons, and dxy + dx²−y² − (dxz + dyz)/2 − dz² is +0.04, with z along the axis of Vzz. These counts move charge from anions to cations, so they compare only between sites with like neighbours, and to about 0.03 electron. A positive imbalance makes Vzz more positive, but uneven p orbitals, which aren't counted, often outweigh it.", "The gradient at Au1, Au2 and Au3 is less sure than the known error says. Those of linear gold(I) were 11 to 38% too small, and those of square-planar gold(III) up to 1.9 mm/s off, most of all where the measured one is near zero.", "At Sr and Al, a coarser mesh of k-points may change the gradient by up to a quarter, or by 0.04 × 10²¹ V/m² where it is small.", "Where the asymmetry is near 1, Vzz's sign and axis say little."]}, "run_times": {"this_property": ["r²SCAN single point with electric field gradients (12 atoms, 750 k-points): 4.2 min on 4 vCPUs (Intel Xeon).", "r²SCAN single point with electric field gradients on a coarser k-mesh as a check (12 atoms, 360 k-points): 54 s on 4 vCPUs (Intel Xeon).", "r²SCAN single point (12 atoms, 360 k-points): 9 s on 16 vCPUs (AMD EPYC).", "Together these used 23 vCPU-minutes."]}}